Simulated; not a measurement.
{"formula": "EuCuSeF", "space_group": "P4/nmm", "property": "infrared spectrum", "method": {"name": "r²SCAN, from the harmonic vibrations at Γ and the Born charges, with those charges from Berry phases, and with the electronic permittivity in HSE06", "program": "dft", "known_error": "In our tests of r²SCAN on 200 measured infrared and Raman lines of 41 crystals, half of the frequencies were within 1.6% and nine in ten within 7%, soft ones worst, but no intensity was compared with a measurement; none of those tests was on a magnet."}, "notes": ["In our tests HSE06's electronic permittivity was 5% below the measured one in MnO, but 20 and 51% above it in two compounds of Eu.", "By symmetry, the optical modes are 2A1g + 2B1g + 4Eg, seen in Raman spectra alone; and 3A2u + 3Eu, seen in infrared spectra alone.", "Only a few kinds of bond are examined in naming a mode's motion, so it may also stretch others.", "The lines are at their harmonic, transverse frequencies. Stability away from Γ wasn't calculated. Intensities are areas, averaged over directions and for a mole of the formula as it's written. A relative one has the largest as 100, and is null where symmetry forbids the line. Brackets give the direction of the field that is absorbed. Only the main shares of the kinetic energy are given.", "The remaining notes are on the crystal's structure and ground state.", "r²SCAN can make the volume of a compound of divalent Eu 5% too small.", "r²SCAN puts europium's filled 4f states too high, so the real gap may be much wider than r²SCAN's.", "r²SCAN can choose the wrong magnetic order, or give one to a crystal that really has none."], "caution": "The crystal's structure or ground state is in some doubt; see the notes after the results.", "values": {"infrared_active_lines": 6, "strongest_line_cm-1": 288, "its_intensity_km_per_mol": 326, "total_intensity_km_per_mol": 909, "highest_polar_longitudinal_frequency_cm-1": 377, "lines": [{"frequency_cm-1": 45, "symmetry": "Eg", "relative_intensity": null, "raman_active": true, "kinetic_energy": "Cu 60%, Se 28%"}, {"frequency_cm-1": 69, "symmetry": "Eu (⊥ c)", "relative_intensity": 0, "raman_active": false, "kinetic_energy": "Cu 63%, Eu 31%"}, {"frequency_cm-1": 87, "symmetry": "A2u (∥ c)", "relative_intensity": 9, "raman_active": false, "kinetic_energy": "Eu 45%, Cu 27%, Se 26%"}, {"frequency_cm-1": 89, "symmetry": "Eg", "relative_intensity": null, "raman_active": true, "kinetic_energy": "Eu 83%, Cu 16%"}, {"frequency_cm-1": 100, "symmetry": "B1g", "relative_intensity": null, "raman_active": true, "kinetic_energy": "Cu 100%", "motion": "stretches Cu–Se"}, {"frequency_cm-1": 124, "symmetry": "Eu (⊥ c)", "relative_intensity": 63, "raman_active": false, "kinetic_energy": "Se 72%, Cu 17%", "motion": "stretches Cu–Se"}, {"frequency_cm-1": 129, "symmetry": "A1g", "relative_intensity": null, "raman_active": true, "kinetic_energy": "Eu 91%"}, {"frequency_cm-1": 142, "symmetry": "A2u (∥ c)", "relative_intensity": 26, "raman_active": false, "kinetic_energy": "Cu 51%, Se 43%", "motion": "stretches Cu–Se"}, {"frequency_cm-1": 162, "symmetry": "Eg", "relative_intensity": null, "raman_active": true, "kinetic_energy": "Se 72%, Cu 24%", "motion": "stretches Cu–Se"}, {"frequency_cm-1": 174, "symmetry": "A1g", "relative_intensity": null, "raman_active": true, "kinetic_energy": "Se 91%", "motion": "stretches Cu–Se"}, {"frequency_cm-1": 219, "symmetry": "Eu (⊥ c)", "relative_intensity": 80, "raman_active": false, "kinetic_energy": "F 90%", "motion": "stretches Eu–F"}, {"frequency_cm-1": 236, "symmetry": "B1g", "relative_intensity": null, "raman_active": true, "kinetic_energy": "F 100%", "motion": "stretches Eu–F"}, {"frequency_cm-1": 288, "symmetry": "A2u (∥ c)", "relative_intensity": 100, "raman_active": false, "kinetic_energy": "F 88%", "motion": "stretches Eu–F"}, {"frequency_cm-1": 299, "symmetry": "Eg", "relative_intensity": null, "raman_active": true, "kinetic_energy": "F 99%", "motion": "stretches Eu–F"}]}, "structure": {"origin_choice": 2, "cell": {"a": 4.016, "c": 8.786}, "sites": [["Eu", "2c", 0.25, 0.25, 0.3337], ["Cu", "2a", 0.75, 0.25, 0], ["Se", "2c", 0.25, 0.25, 0.8285], ["F", "2b", 0.75, 0.25, 0.5]], "relaxed_in": "r²SCAN", "starting_structure": "a calculated one from the Materials Project"}, "ground_state": {"method": "r²SCAN", "program": "dft", "energy_above_hull_meV_per_atom": 42, "magnetic_order": "ferromagnetic", "kind_of_order_is_decided_in_this_method": false}, "notes_on_the_results": {"notes": ["The Born charges, as means over directions and each element's atoms, are 2.93 for Eu, 0.86 for Cu, −1.98 for Se and −1.81 for F. A line's dipole needn't follow from the mean Born charges, since their principal values run from 0.45 to 1.07 for Cu, from −2.32 to −1.31 for Se and from −2.58 to −1.42 for F.", "The remaining notes are on the crystal's structure and ground state.", "Going by its formulas, the lowest mixture of competing phases holds more trivalent Eu than the crystal does. r²SCAN binds that ion too weakly, and so puts the crystal too low against that mixture.", "The magnetic order is undecided, since the lowest states are too close to rank with confidence.", "The gap depends on the order: in r²SCAN and on the same k-points, another state, with opposed spins and no net moment, has a gap that is 0.15 eV wider."]}, "run_times": {"this_property": ["r²SCAN finite-difference Γ-point phonons with their ground state (8 atoms, 294 k-points, spin-polarised): 3.5 min on 16 vCPUs (Intel Xeon).", "r²SCAN single point with Berry-phase polarisation, 7 runs (8 atoms, 405 k-points, spin-polarised): 30 to 61 s each on 4 vCPUs (Intel Xeon), summing to 5.6 min.", "r²SCAN single point with Berry-phase polarisation, 4 runs (8 atoms, 405 k-points, spin-polarised): 23 to 54 s each on 16 vCPUs (Intel Xeon), summing to 2.5 min.", "HSE06 single point (8 atoms, 64 k-points, spin-polarised): 36 s on 16 vCPUs (Intel Xeon).", "HSE06 DFPT permittivity and Born charges with their ground state (8 atoms, 64 k-points, further k-points of its own for the field's response, spin-polarised): 7.3 min on 32 vCPUs (Intel Xeon).", "Together these used 6.0 vCPU-hours."]}}